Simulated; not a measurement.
{"title": "NH₃(g) + C₂H₅* → NH₂* + C₂H₆(g), at a surface Ga atom on otherwise H-covered GaN(0001)", "sort": "exchange with a surface group", "process": "epitaxy on GaN from the vapour, or its doping, pretreatment or contamination", "equation": "NH₃(g) + C₂H₅* → NH₂* + C₂H₆(g)", "surface": "H-covered GaN(0001): the face that ends in Ga. Three top atoms in four bear H, except at the reacting site. The site is two neighbouring top atoms (Ga and Ga), of which the first bears C₂H₅ and the second H. The step takes place at the first of those two atoms. In the equation, * marks a group on the surface.", "molecules": ["ammonia"], "series": [{"series": "exchange with a surface group, as the reaction changes (crystal: GaN; face: (0001); cover of the other sites: H; other atom's group: H; at a surface Ga atom, with one top atom in four uncovered)", "what_changes": "the reaction", "here": "NH₃(g) + C₂H₅* → NH₂* + C₂H₆(g)"}, {"series": "exchange with a surface group, as the crystal changes (reaction: NH₃(g) + C₂H₅* → NH₂* + C₂H₆(g); face: (0001); cover of the other sites: H; other atom's group: H)", "what_changes": "the crystal", "here": "GaN, at a surface Ga atom, with one top atom in four uncovered"}], "method": {"slab": "The slab has 8 atomic layers, and was built at the bulk's r²SCAN+rVV10 lattice constants. Its lowest two layers are held, as is the underside's ending of H on three dangling bonds in four and BF₃ on the fourth. The top's reconstruction and cover were chosen, and weren't tested against others. For this record DFT relaxed all but the 45 held atoms of the slab's 132 (Ga₄₈B₃C₂H₂₂N₄₈F₉), in a periodic cell of 11.01 by 11.01 Å at 120° (1.05 nm²) that is 27.5 Å high.", "dft": "Plane-wave PAW DFT in our DFT code, with a cutoff of 570 eV (around which the plane waves fade out), a 2×2 mesh of k-points shifted from Γ by 0.5 and 0.5 of a step, Gaussian smearing of 0.02 eV and a dipole correction. Each gas is one molecule in a box, at the same cutoff. Structures were converged on r²SCAN+rVV10's own forces, to 0.03 eV/Å unless a doubt says otherwise, by our optimiser, in which a learned potential only chooses the next point. Each energy is then a single point with a search for lower electronic states, magnetic ones included. The values in HSE06-D3(BJ), rev-vdW-DF2, RPBE and ωB97M-V are such single points on r²SCAN+rVV10's structures, and not those methods' own minima or saddles. RPBE has no dispersion term, so can put a state that dispersion binds, as it does a large adsorbed molecule, far too high.", "search": "Paths were searched with the potential PET-MAD (PET-MAD-S 1.6, learned from r²SCAN without spin), with D3(BJ) added. From 2 choices of reacting atoms it relaxed 98 poses with the bonds half made, tried to climb from 4 of them to saddles, and drove the bonds from 10 other starts, and found 13 paths, repeats included. A first search, which drew the gas to the group's own site, gave a higher path. This one drew it to the bare atoms beside that site. 3 of the lowest paths were then tried in DFT. The record gives one that runs downhill from the gas if there is one, and otherwise the lowest, preferring those without side reactions. Each saddle has a negative curvature in DFT, and was followed down on both sides. A lower path, or another reaction altogether, may exist. Any barrier between the gas and the path's start wasn't searched for in DFT.", "zero_point_terms": "They are harmonic, from the vibrations of 18 atoms at and around the reacting bonds, with all the others held. Each is for r²SCAN+rVV10's own states, and needn't suit a method whose value is between others.", "warnings": "The optimiser's points go through the program's interface for dynamics, which can warn of a trajectory's energy whenever the search jumps to an unrelated structure. A real change of electronic state at a given structure shows against its single point, and is then listed as a doubt."}, "known_errors": ["This sort of step hasn't been checked against measurements. Where 17 of our saddles' energies from the gas were set against experiments, mostly for small molecules on silicon and metals, r²SCAN+rVV10 was off by 0.38 eV on average (70% of their mean size), and too low in 16. On the same structures the error was 0.30 eV (55%) in rev-vdW-DF2, 0.28 eV (51%) in RPBE.", "In 94 random steps of this kind, a second search with two to four times the tries found a path more than 0.1 eV lower, or one with no barrier, in 6, where barriers averaged 1.0 eV. Six slower ones hadn't ended, and neither search can find a mechanism that wasn't among its routes.", "On our structures, mostly of non-metals, VASP's single points repeated 133 of r²SCAN+rVV10's barriers to 0.008 eV on average (1% of their mean size), and 159 reaction energies to 0.012 eV (1%). A finer k-mesh moved such values by under 0.01 eV on average (under 1%), and by 0.17 eV at most.", "Energies are electronic ones, extrapolated to no smearing, with no zero-point, thermal or entropy terms and no spin–orbit coupling. They hold for this slab and coverage, and the slab's size wasn't varied for this case."], "doubts": ["Some of these results are doubtful; see the notes after them."], "reacting_bonds": {"site_and_mechanism": "the molecule's H atom bonds to the surface group's C atom, and the rest of the molecule stays on the surface", "bonds_to_form": ["H134–C126"], "bonds_to_break": ["N133–H134", "Ga6–C126"], "pairs_that_the_search_drew_together": ["N133–Ga1"]}, "outcome": "One saddle was found on the path.", "values": [{"quantity": "barrier", "definition": "The energy of the saddle less that of the adsorbed complex. The path itself starts 0.25 eV above the latter, and no barrier between those two was calculated.", "eV": {"r²SCAN+rVV10": 1.55, "HSE06-D3(BJ)": 1.62, "rev-vdW-DF2": 1.48, "RPBE": 1.4, "ωB97M-V": 1.76}, "agreement": "The slab's 4 methods with dispersion span 0.28 eV, or 18% of r²SCAN+rVV10's value.", "zero_point_term_to_add_eV": {"r²SCAN+rVV10": -0.14}}, {"quantity": "saddle's energy from the gas", "definition": "The energy of the saddle less that of the reactants apart. It's negative where the saddle lies below the gas's level.", "eV": {"r²SCAN+rVV10": -0.39, "HSE06-D3(BJ)": -0.32, "rev-vdW-DF2": -0.24, "RPBE": 0.24, "ωB97M-V": -0.19}, "agreement": "The slab's 4 methods with dispersion agree on the sign, and span 0.20 eV, or 51% of r²SCAN+rVV10's value. RPBE, without dispersion, has the opposite sign to r²SCAN+rVV10.", "zero_point_term_to_add_eV": {"r²SCAN+rVV10": -0.01}}, {"quantity": "reverse barrier", "definition": "The energy of the saddle less that of the path's end.", "eV": {"r²SCAN+rVV10": 0.33, "HSE06-D3(BJ)": 0.35, "rev-vdW-DF2": 0.35, "RPBE": 0.52, "ωB97M-V": 0.49}, "agreement": "The slab's 4 methods with dispersion span 0.16 eV, or 48% of r²SCAN+rVV10's value.", "zero_point_term_to_add_eV": {"r²SCAN+rVV10": -0.07}}, {"quantity": "adsorption energy", "definition": "The energy of the adsorbed complex less that of the reactants apart. It's negative where the gas binds, before it reacts. Only places near the reacting sites were searched.", "eV": {"r²SCAN+rVV10": -1.94, "HSE06-D3(BJ)": -1.94, "rev-vdW-DF2": -1.72, "RPBE": -1.16, "ωB97M-V": -1.95}, "agreement": "The slab's 4 methods with dispersion agree on the sign, and span 0.23 eV, or 12% of r²SCAN+rVV10's value. RPBE, without dispersion, has the same sign as r²SCAN+rVV10.", "zero_point_term_to_add_eV": {"r²SCAN+rVV10": 0.13}}, {"quantity": "reaction energy", "definition": "The energy of the products apart less that of the reactants apart. It's negative where the step releases energy. The surface after was relaxed from this path's end, and may not be in its lowest form.", "eV": {"r²SCAN+rVV10": -0.66, "HSE06-D3(BJ)": -0.58, "rev-vdW-DF2": -0.65, "RPBE": -0.87, "ωB97M-V": -0.57}, "agreement": "The slab's 4 methods with dispersion agree on the sign, and span 0.09 eV, or 14% of r²SCAN+rVV10's value. RPBE, without dispersion, has the same sign as r²SCAN+rVV10.", "zero_point_term_to_add_eV": {"r²SCAN+rVV10": 0.07}}, {"quantity": "reaction energy before anything leaves", "definition": "The energy of the path's end less that of the reactants apart.", "eV": {"r²SCAN+rVV10": -0.72, "HSE06-D3(BJ)": -0.67, "rev-vdW-DF2": -0.59, "RPBE": -0.28, "ωB97M-V": -0.68}, "agreement": "The slab's 4 methods with dispersion agree on the sign, and span 0.13 eV, or 18% of r²SCAN+rVV10's value. RPBE, without dispersion, has the same sign as r²SCAN+rVV10.", "zero_point_term_to_add_eV": {"r²SCAN+rVV10": 0.06}}, {"quantity": "desorption energy of what leaves", "definition": "The energy of the products apart less that of the path's end. It includes the surface's relaxation afterwards, and no barrier to it was searched for.", "eV": {"r²SCAN+rVV10": 0.06, "HSE06-D3(BJ)": 0.08, "rev-vdW-DF2": -0.05, "RPBE": -0.58, "ωB97M-V": 0.11}, "agreement": "The slab's 4 methods with dispersion disagree on the sign, and span 0.16 eV. RPBE, without dispersion, has the opposite sign to r²SCAN+rVV10.", "zero_point_term_to_add_eV": {"r²SCAN+rVV10": 0.01}}], "rate_constants": {"about": "log₁₀ of rates in s⁻¹ over one saddle at one site, by harmonic transition-state theory. Each takes its method's energies, and r²SCAN+rVV10's quantum vibrations of the atoms that the zero-point terms cover, with those under 50 cm⁻¹ raised to that. The spread is that of the methods with dispersion. It isn't the whole error, since tunnelling, other paths, anharmonic motion and the other atoms' entropy are left out. None is given where a barrier is too low for the theory, or from a molecule that the method binds by under 3kT. They haven't been checked against measurements, and aren't rates of growth or etching.", "tables": [{"of": "From the gas over the saddle. It's for a free site and an ideal gas at 1 Torr, and holds while adsorbed molecules mostly desorb again. None is given where they would mostly fill the site.", "rates": [{"celsius": 700, "log10_per_second": {"r²SCAN+rVV10": 4.2, "HSE06-D3(BJ)": 3.8, "rev-vdW-DF2": 3.4, "RPBE": 0.9, "ωB97M-V": 3.2}, "spread_in_decades": 1.0}, {"celsius": 900, "log10_per_second": {"r²SCAN+rVV10": 3.9, "HSE06-D3(BJ)": 3.6, "rev-vdW-DF2": 3.3, "RPBE": 1.2, "ωB97M-V": 3.1}, "spread_in_decades": 0.8}, {"celsius": 1100, "log10_per_second": {"r²SCAN+rVV10": 3.8, "HSE06-D3(BJ)": 3.5, "rev-vdW-DF2": 3.2, "RPBE": 1.5, "ωB97M-V": 3.0}, "spread_in_decades": 0.8}]}, {"of": "From the adsorbed complex over the saddle. The molecule can desorb instead, so this doesn't rank gases by how readily they react.", "rates": [{"celsius": 700, "log10_per_second": {"r²SCAN+rVV10": 5.2, "HSE06-D3(BJ)": 4.9, "rev-vdW-DF2": 5.6, "RPBE": 6.0, "ωB97M-V": 4.2}, "spread_in_decades": 1.4}, {"celsius": 900, "log10_per_second": {"r²SCAN+rVV10": 6.5, "HSE06-D3(BJ)": 6.2, "rev-vdW-DF2": 6.8, "RPBE": 7.2, "ωB97M-V": 5.6}, "spread_in_decades": 1.2}, {"celsius": 1100, "log10_per_second": {"r²SCAN+rVV10": 7.4, "HSE06-D3(BJ)": 7.2, "rev-vdW-DF2": 7.7, "RPBE": 8.0, "ωB97M-V": 6.7}, "spread_in_decades": 1.0}]}]}, "notes": ["A separate search over sites and conformers found no product of this equation alone that lies more than 0.05 eV below this path's."], "states": {"about": "All of these are r²SCAN+rVV10's, unless a key names another method. An atom's number is its place in the cell, and a bonded neighbour is any atom within about 1.3 times the sum of the covalent radii, which at a saddle can be a mere contact. Energies count from the surface before the step, with any arriving gas far away. An imaginary wavenumber is from DFT's curvature along a direction that the optimiser's model gave, so its size is a lower limit. Stiff vibrations are the harmonic ones above 1300 cm⁻¹, of the atoms around the reacting bonds alone. A slab's gap and edges are those of the whole thin slab at its k-points, surface states and underside included, so they aren't the material's own. Those points omit Γ, so they can overstate even the slab's gap, and serve only to compare states. Where a molecule has no bound empty level, its LUMO is a state of its box. The dipole is the whole cell's, and is positive where its positive end is on top.", "in_order": [{"state": "the surface before the step", "is": "a minimum", "lengths_Å": {"Ga6–C126": 1.98}, "bonded_neighbours_Å": {"Ga1": "N16 1.88, N23 1.89, N13 1.89", "Ga6": "N17 1.98, N16 1.99, N20 2.00, C126 1.98", "C126": "H131 1.09, H132 1.09, C127 1.53, Ga6 1.98"}, "bader_charges_e": {"Ga1": 1.6, "Ga6": 1.53, "C126": -0.36}, "gap_eV": {"r²SCAN+rVV10": 3.23, "HSE06-D3(BJ)": 4.11}, "band_edges_from_the_vacuum_eV": {"r²SCAN+rVV10": {"highest_filled": -6.77, "lowest_empty": -3.55}, "HSE06-D3(BJ)": {"highest_filled": -7.3, "lowest_empty": -3.19}}, "dipole_e_Å": 0.84}, {"state": "the arriving gas", "is": "a molecule of NH₃", "lengths_Å": {"N133–H134": 1.01}, "stiff_vibrations_per_cm": [1670, 1670, 3475, 3593, 3595], "bonded_neighbours_Å": {"N133": "H136 1.01, H134 1.01, H135 1.01", "H134": "N133 1.01"}, "bader_charges_e": {"N133": -1.05, "H134": 0.35}, "homo_lumo_gap_eV": {"r²SCAN+rVV10": 6.24, "HSE06-D3(BJ)": 6.76}}, {"state": "the adsorbed complex", "is": "a minimum off the path, the lowest that was found with the gas whole, which may lie at another site", "energy_eV": -1.94, "lengths_Å": {"N133–H134": 1.02, "N133–Ga10": 2.04, "H134–Ga10": 2.57}, "bonded_neighbours_Å": {"Ga10": "N22 1.92, N20 1.92, N24 1.92, N133 2.04", "N133": "H135 1.02, H136 1.02, H134 1.02, Ga10 2.04", "H134": "N133 1.02"}, "bader_charges_e": {"Ga10": 1.67, "N133": -1.17, "H134": 0.44, "sum over the atoms from the gas": 0.13}, "gap_eV": {"r²SCAN+rVV10": 3.31, "HSE06-D3(BJ)": 4.21}, "dipole_e_Å": 1.25, "other_bonds_since_the_reactants": "Ga10–N133 formed"}, {"state": "the path's start", "is": "a minimum", "energy_eV": -1.68, "lengths_Å": {"H134–C126": 2.65, "N133–H134": 1.02, "Ga6–C126": 2.0, "N133–Ga1": 2.04}}, {"state": "the saddle", "is": "a saddle", "energy_eV": -0.39, "lengths_Å": {"H134–C126": 1.32, "N133–H134": 1.49, "Ga6–C126": 2.23, "N133–Ga1": 1.92}, "angles_deg": {"N133–H134–C126": 160, "Ga6–C126–H134": 70}, "imaginary_wavenumber_per_cm": 1062, "bonded_neighbours_Å": {"Ga1": "N133 1.92, N23 1.94, N13 1.94, N16 1.96", "Ga6": "N16 1.91, N17 1.93, N20 1.95, C126 2.23", "C126": "H132 1.09, H131 1.10, H134 1.32, C127 1.54, Ga6 2.23", "N133": "H135 1.02, H136 1.02, Ga1 1.92", "H134": "C126 1.32"}, "bader_charges_e": {"Ga1": 1.68, "Ga6": 1.63, "C126": -0.4, "N133": -1.25, "H134": 0.34}, "gap_eV": {"r²SCAN+rVV10": 3.27, "HSE06-D3(BJ)": 4.16}, "dipole_e_Å": 1.1}, {"state": "the path's end", "is": "a minimum", "energy_eV": -0.72, "lengths_Å": {"H134–C126": 1.12, "N133–H134": 2.41, "Ga6–C126": 2.72, "N133–Ga1": 1.86}, "bonded_neighbours_Å": {"Ga1": "N133 1.86, N13 1.96, N23 1.96, N16 1.99", "Ga6": "N16 1.88, N17 1.89, N20 1.91", "C126": "H132 1.09, H131 1.09, H134 1.12, C127 1.52", "N133": "H136 1.01, H135 1.01, Ga1 1.86", "H134": "C126 1.12"}, "bader_charges_e": {"Ga1": 1.67, "Ga6": 1.63, "C126": -0.01, "N133": -1.29, "H134": -0.05}, "gap_eV": {"r²SCAN+rVV10": 2.71, "HSE06-D3(BJ)": 3.72}, "dipole_e_Å": 0.96}, {"state": "the surface after the step", "is": "a minimum", "lengths_Å": {"N133–Ga1": 2.09}, "stiff_vibrations_per_cm": [1543, 3432, 3525], "bonded_neighbours_Å": {"Ga1": "N13 1.93, N16 1.94, N23 1.97, N133 2.09", "Ga6": "N16 1.92, N17 1.93, N20 1.99, N133 2.08", "N133": "H136 1.02, H135 1.02, Ga6 2.08, Ga1 2.09"}, "bader_charges_e": {"Ga1": 1.65, "Ga6": 1.66, "N133": -1.3}, "gap_eV": {"r²SCAN+rVV10": 3.23, "HSE06-D3(BJ)": 4.12}, "band_edges_from_the_vacuum_eV": {"r²SCAN+rVV10": {"highest_filled": -6.6, "lowest_empty": -3.37}, "HSE06-D3(BJ)": {"highest_filled": -7.12, "lowest_empty": -3.0}}, "dipole_e_Å": 0.96, "other_bonds_since_the_reactants": "Ga6–N133 formed"}, {"state": "the leaving gas", "is": "a molecule of C₂H₆", "lengths_Å": {"H134–C126": 1.09}, "bonded_neighbours_Å": {"C126": "H131 1.09, H134 1.09, H132 1.09, C127 1.52", "H134": "C126 1.09"}, "bader_charges_e": {"C126": 0.06, "H134": -0.02}, "homo_lumo_gap_eV": {"r²SCAN+rVV10": 8.37, "HSE06-D3(BJ)": 8.77}}]}, "structures": {"about": "Positions in Å of the reacting groups and the atoms that hold them, with the vacuum along +z. The slab is periodic in its plane, so two bonded atoms may be printed a cell apart. The minima and saddles are r²SCAN+rVV10's.", "the path's start": "Ga1 3.66 -0.01 16.29; Ga6 3.67 3.18 16.56; N13 1.82 0.00 15.75; N16 4.59 1.60 15.80; N17 1.84 3.18 15.79; N20 4.61 4.74 15.77; N23 4.59 -1.60 15.75; C126 3.47 3.42 18.54; C127 4.53 3.07 19.59; H128 4.16 3.31 20.59; H129 4.81 2.01 19.59; H130 5.45 3.62 19.43; H131 3.27 4.50 18.62; H132 2.52 2.96 18.79; N133 3.60 -0.13 18.33; H134 3.54 0.78 18.77; H135 4.43 -0.61 18.67; H136 2.78 -0.67 18.60", "the saddle": "Ga1 3.66 0.00 16.39; Ga6 3.67 3.12 16.37; N13 1.82 0.00 15.76; N16 4.61 1.59 15.73; N17 1.83 3.17 15.79; N20 4.59 4.74 15.78; N23 4.58 -1.59 15.78; C126 3.53 3.20 18.60; C127 4.43 3.05 19.84; H128 4.25 3.86 20.54; H129 4.22 2.11 20.34; H130 5.48 3.07 19.56; H131 3.74 4.22 18.22; H132 2.47 3.23 18.87; N133 3.63 0.47 18.25; H134 3.62 1.95 18.20; H135 4.46 0.16 18.75; H136 2.83 0.11 18.75", "the path's end": "Ga1 3.65 -0.02 16.48; Ga6 3.66 3.15 16.18; N13 1.82 0.00 15.78; N16 4.61 1.57 15.76; N17 1.82 3.18 15.78; N20 4.60 4.76 15.77; N23 4.59 -1.59 15.77; C126 3.59 3.49 18.88; C127 4.42 3.15 20.12; H128 4.27 3.91 20.89; H129 4.11 2.19 20.51; H130 5.48 3.10 19.88; H131 3.91 4.44 18.45; H132 2.52 3.55 19.09; N133 3.61 0.22 18.32; H134 3.71 2.62 18.19; H135 4.45 -0.08 18.79; H136 2.83 -0.25 18.77"}, "notes_on_the_results": {"doubts": ["In the adsorbed complex, from which the barrier counts, the gas is bonded to Ga10 and not to the reacting site. It binds there by 1.94 eV in r²SCAN+rVV10, so much of that value may be its release, and not the reaction's own barrier."]}, "run_times": ["relaxations with the learned potential PET-MAD and D3(BJ) (132 atoms): 31 s on 8 vCPUs (AMD EPYC).", "search for the step's paths with the learned potential PET-MAD and D3(BJ), 2 runs (136 atoms): 1,781 to 3,388 s each on 16 vCPUs (AMD EPYC).", "r²SCAN+rVV10 relaxation in our DFT code, with the learned potential PET-MAD choosing the steps, 9 runs (128 to 136 atoms): 100 to 432 s each on 16 vCPUs (AMD EPYC, AMD EPYC 9755, Intel Xeon, Intel Xeon 6975P-C).", "r²SCAN+rVV10 single point in our DFT code, with a search for lower electronic states, 15 runs (128 to 136 atoms): 145 to 629 s each on 16 vCPUs (AMD EPYC, Intel Xeon, Intel Xeon 6975P-C).", "r²SCAN+rVV10 relaxation of a molecule in our DFT code, with the learned potential PET-MAD choosing the steps, 3 runs (4 to 8 atoms): 22 to 28 s each on 8 vCPUs (AMD EPYC, Intel Xeon).", "r²SCAN+rVV10 single point of a molecule in our DFT code, with a search for lower electronic states, 3 runs (4 to 8 atoms): 16 to 34 s each on 8 vCPUs (AMD EPYC, Intel Xeon).", "r²SCAN+rVV10 search for saddles and their ends in our DFT code, with the learned potential PET-MAD choosing the steps, 2 runs (136 atoms): 1,276 to 2,533 s each on 16 vCPUs (Intel Xeon, Intel Xeon Platinum 8488C).", "rev-vdW-DF2 single point of a molecule in our DFT code, with a search for lower electronic states, 3 runs (4 to 8 atoms): 11 to 21 s each on 8 vCPUs (AMD EPYC, Intel Xeon).", "RPBE single point of a molecule in our DFT code, with a search for lower electronic states, 3 runs (4 to 8 atoms): 7 to 13 s each on 8 vCPUs (AMD EPYC, Intel Xeon).", "HSE06-D3(BJ) single point of a molecule in our DFT code, with a search for lower electronic states, 3 runs (4 to 8 atoms): 12 to 30 s each on 8 vCPUs (AMD EPYC, Intel Xeon).", "ωB97M-V single point of a molecule in our DFT code, with a search for lower electronic states, 3 runs (4 to 8 atoms): 30 to 69 s each on 8 vCPUs (AMD EPYC, Intel Xeon).", "rev-vdW-DF2 single point in our DFT code, with a search for lower electronic states (132 atoms): 291 s on 16 vCPUs (AMD EPYC 9755).", "RPBE single point in our DFT code, with a search for lower electronic states (132 atoms): 308 s on 16 vCPUs (Intel Xeon).", "HSE06-D3(BJ) single point in our DFT code, with a search for lower electronic states (132 atoms): 2,538 s on 16 vCPUs (Intel Xeon).", "a run of our DFT code that needed more memory, 2 runs (132 to 136 atoms): 1,589 to 11,676 s each on 16 vCPUs (AMD EPYC, Intel Xeon).", "ωB97M-V single point in our DFT code, with a search for lower electronic states (132 atoms): 3,373 s on 32 vCPUs (AMD EPYC 9755).", "rev-vdW-DF2 single points on 4 structures in our DFT code, with a search for lower electronic states, 2 runs (136 atoms): 573 to 858 s each on 16 vCPUs (AMD EPYC, Intel Xeon).", "RPBE single points on 4 structures in our DFT code, with a search for lower electronic states, 2 runs (136 atoms): 488 to 610 s each on 16 vCPUs (Intel Xeon).", "HSE06-D3(BJ) single points on 4 structures in our DFT code, with a search for lower electronic states (136 atoms): 5,493 s on 16 vCPUs (Intel Xeon).", "ωB97M-V single points on 4 structures in our DFT code, with a search for lower electronic states, 2 runs (136 atoms): 260 to 276 s each on one H100.", "r²SCAN+rVV10 force constants by finite differences in our DFT code, 10 runs (128 to 136 atoms): 1,103 to 3,541 s each on 16 vCPUs (AMD EPYC, Intel Xeon, Intel Xeon 6975P-C).", "r²SCAN+rVV10 force constants by finite differences in our DFT code, 3 runs (4 to 8 atoms): 49 to 196 s each on 8 vCPUs (AMD EPYC, Intel Xeon).", "HSE06-D3(BJ) single points on 4 structures in our DFT code, with a search for lower electronic states (136 atoms): 131 s on one H100.", "search for the lowest product with the learned potential PET-MAD and D3(BJ) (136 atoms): 310 s on 16 vCPUs (AMD EPYC)."]}